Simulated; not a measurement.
{"molecule": "Te(NH2)(NEtMe)", "what": "The cross section and rate for the ionisation of amido(ethylmethylamido)tellurium by electrons, with its polarisability, in the gas", "formula": "C3H10N2Te", "ligands": {"NH2": "amido", "NEtMe": "ethylmethylamido"}, "about": "Each species is calculated as one molecule in vacuum, in its lowest form found. Molecules are chosen to fill series, and some have never been made.", "series": ["The ions of M(NH2)(NEtMe), in the gas", "The ions of Te(NEtMe)X, in the gas", "The ions of Te(NH2)X, in the gas", "The ions of Te(NH2)₂₋ₙ(NEtMe)ₙ, in the gas"], "method": {"structure": "The lowest form found of the neutral, a singlet, from starts that the learned potential OrbMol-v2 proposed. It was relaxed in ωB97X-D3(BJ), in PySCF.", "cross_section": "The binary-encounter-Bethe (BEB) model of Kim and Rudd (Phys. Rev. A 50, 3954), a formula with no fitted constant, on the binding and kinetic energies of Hartree–Fock orbitals from PySCF 2.15.1. Those are in def2-TZVP. The level with the largest share (93%) of the orbital that ωB97X-D3(BJ)'s ion lacks is moved to ωB97M-V's vertical ionisation energy, as is any that lies above that, and the others keep Hartree–Fock's energies, which are often too deep. The rates depend strongly on those levels, so they're rougher than the peak. It's the total over all the ions that a collision gives, but leaves out excitation followed by autoionisation. Orbitals of like energies are listed together. Atoms beyond Ne have that basis uncontracted, and SBKJC core potentials, after Huo and Kim (Chem. Phys. Lett. 319, 576). Ionisation from those cores is left out.", "on_G₀W₀'s_levels": "The same sum, on ωB97X-D3(BJ)'s orbitals in that basis, with their binding energies from PySCF's G₀W₀ (density-fitted, by analytic continuation), and with no level moved. Each estimates a band of the photoelectron spectrum, without spin–orbit coupling, though beyond about 20 eV a real band often breaks up into satellites. Levels that DFT puts deeper than 40 eV only keep DFT's energies, and are marked so. A level's make-up is Löwdin's, in the free atoms' orbitals.", "dipole_and_polarisability": "ωB97M-V without its VV10 term, in PySCF, with all electrons in x2c-TZVPPall and diffuse functions. The polarisability is the electronic part alone, from the dipole in small static fields."}, "checks_against_measurements": ["On 13 measured peak cross sections of main-group molecules (etchants, CO2 and halides of Si, Ga, Ge and Sn), BEB on Hartree–Fock's levels is off by a mean of 1.54 Å² (20.6%), and it misses the limits that were set beforehand (20% in values, 50% in their differences, and 85% of those with the right sign). Its mean signed error is -9.8%, and its largest is 3.71 Å². Its differences between related molecules are 38% off, and 10 of the 11 that are clearly not zero have the right sign. On those 13, BEB on G₀W₀'s levels is off by 22.7%, and misses the limits too. On 7 more (alcohols, oxides of nitrogen and C2H2), which are too few to judge, the two are off by 12.5% and 20.6%, or 16.1% and 19.5% with a rough value for SiMe4.", "The rates, and the cross sections away from the peak, aren't checked.", "On 240 measured photoelectron bands up to 20 eV, of 50 small closed-shell molecules with no metal (matched in order), G₀W₀ is off by a mean of 0.24 eV (1.6%) and at most 1.0 eV, which passes the limit of 3% that was set beforehand. On 58 measured first bands of closed shells, many with heavy atoms, G₀W₀ is off by a mean of 0.15 eV (1.3%) and at most 0.5 eV, which passes the limit of 3% that was set beforehand. Radicals' aren't checked.", "On 16 measured polarisabilities (of hydrides, halides, three metallocenes and OsO4), ωB97M-V is off by a mean of 0.31 Å³ (3.6%), which passes the limit of 6% that was set beforehand, as do its trends. It had no case like this one, so this counts as unchecked."], "vertical_ionisation_energy_eV": {"ωB97M-V": 7.99, "PBE0-D3(BJ)": 7.88, "r²SCAN-D4": 7.8, "B2GP-PLYP-D3(BJ)": 7.91, "CCSD(T)": 7.99}, "Hartree–Fock_orbitals_[binding_eV,kinetic_eV,electrons]": [[8.1, 14.5, 2, "moved to the ionisation energy"], [9.8, 42.2, 2], [11.3, 36.9, 2], [11.9, 32.1, 2], [13.5, 32.8, 4], [14.0, 31.0, 2], [14.5, 30.7, 2], [15.6, 26.6, 2], [16.5, 30.0, 2], [16.9, 31.7, 2], [17.3, 24.9, 2], [17.9, 34.5, 2], [20.3, 28.4, 2], [22.9, 28.6, 2], [24.4, 36.6, 2], [27.5, 36.7, 2], [30.8, 47.4, 2], [32.7, 44.4, 2], [305.9, 436.0, 6], [423.3, 602.0, 4]], "BEB_cross_section_Å²": {"8 eV": 0.00403, "10 eV": 0.735, "12 eV": 1.69, "15 eV": 3.56, "20 eV": 7.25, "30 eV": 12.6, "50 eV": 16.9, "70 eV": 17.6, "100 eV": 17.0, "200 eV": 13.2, "500 eV": 7.66, "1000 eV": 4.62}, "its_peak": {"eV": 70, "Å²": 17.6}, "BEB_rate_coefficient_for_Maxwellian_electrons_m³_per_s": {"kT = 2 eV": {"value": 9.1e-16, "with_the_methods'_highest_and_lowest_ionisation_energies": [9.1e-16, 1e-15]}, "kT = 3 eV": {"value": 5.5e-15, "with_the_methods'_highest_and_lowest_ionisation_energies": [5.5e-15, 5.9e-15]}, "kT = 5 eV": {"value": 2.9e-14, "with_the_methods'_highest_and_lowest_ionisation_energies": [2.9e-14, 3e-14]}, "kT = 10 eV": {"value": 1.3e-13, "with_the_methods'_highest_and_lowest_ionisation_energies": [1.3e-13, 1.4e-13]}}, "on_G₀W₀'s_levels": {"G₀W₀_levels_[binding_eV,kinetic_eV,electrons,make-up]": [[7.9, 15.2, 2, "95% Te 5p"], [8.7, 43.6, 2, "77% N 2p"], [10.3, 42.7, 2, "74% N 2p"], [11.1, 28.9, 2, "37% N 2p, 35% Te 5p"], [12.7, 33.4, 4, "58% C 2p, 31% H 1s"], [13.2, 31.0, 2, "43% C 2p, 30% H 1s"], [13.6, 31.5, 2, "33% C 2p, 26% N 2p"], [14.6, 27.1, 2, "58% C 2p, 32% H 1s"], [15.2, 30.4, 2, "47% C 2p, 24% N 2p"], [15.6, 32.6, 2, "51% C 2p, 25% N 2p"], [16.0, 25.4, 2, "50% C 2p, 22% H 1s"], [16.6, 34.9, 2, "63% N 2p, 31% H 1s"], [18.4, 32.4, 2, "22% H 1s, 22% Te 5s"], [20.5, 28.7, 2, "24% Te 5s, 20% C 2s"], [21.5, 35.2, 2, "32% C 2s, 27% H 1s"], [24.0, 37.6, 2, "53% C 2s, 26% H 1s"], [26.5, 47.7, 2, "59% N 2s, 26% H 1s"], [27.7, 44.5, 2, "43% N 2s, 24% C 2s"], [279.9, 435.5, 6, "99% C 1s", "DFT's"], [392.0, 601.4, 4, "100% N 1s", "DFT's"]], "BEB_cross_section_Å²": {"8 eV": 0.0235, "10 eV": 0.931, "12 eV": 2.15, "15 eV": 4.47, "20 eV": 8.84, "30 eV": 14.9, "50 eV": 19.3, "70 eV": 19.9, "100 eV": 19.0, "200 eV": 14.7, "500 eV": 8.45, "1000 eV": 5.08}, "its_peak": {"eV": 68, "Å²": 20.0}, "BEB_rate_coefficient_for_Maxwellian_electrons_m³_per_s": {"kT = 2 eV": 1.1e-15, "kT = 3 eV": 6.8e-15, "kT = 5 eV": 3.5e-14, "kT = 10 eV": 1.6e-13}, "agreement": "Its first level, at 7.93 eV, is 1% below ωB97M-V's vertical ionisation energy without its spin–orbit shift. Its peak is 13% above that on Hartree–Fock's levels, and its rate at kT = 3 eV is 24% above theirs."}, "in_ωB97M-V": {"dipole_moment_D": 1.74, "mean_polarisability_Å³": 14.4}, "atoms_in_ωB97X-D3(BJ)_Å": "Te 0.000 0.000 0.000; N -1.903 -0.277 0.560; H -2.235 0.349 1.280; H -2.156 -1.232 0.769; C 1.385 1.772 2.561; C 0.948 0.336 2.807; N 1.052 -0.521 1.625; C 0.970 -1.934 1.970; H 1.370 2.340 3.504; H 2.408 1.797 2.153; H 0.723 2.282 1.845; H -0.080 0.315 3.230; H 1.600 -0.108 3.580; H 1.105 -2.550 1.069; H 1.769 -2.189 2.688; H 0.002 -2.211 2.437", "run_times": ["ωB97X-D3(BJ) relaxations of a neutral species, with its vibrations, and its single points in four functionals and with spin–orbit coupling, and its ions at that structure, its Hartree–Fock orbitals and its dipole in small fields, in PySCF (16 atoms): 639 s on 8 vCPUs (AMD EPYC).", "ωB97X-D3(BJ) single points of a neutral and its cation, with the neutral's Hartree–Fock orbitals and G0W0 levels, in PySCF (16 atoms): 78 s on 8 vCPUs (Intel Xeon)."]}